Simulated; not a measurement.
{"material": "amorphous SiO₂/largely crystalline HfO₂ with an oxide layer of 75% La and 25% Sn", "family": "dipole layers between amorphous silica and largely crystalline hafnia", "design": {"dopant": "Sn", "codopant": "La", "share": 75}, "added_cations_1e14_per_cm2": {"La": 5.44, "Sn": 1.81}, "method": "Learned potentials made this structure. NEP89 quenched the two films, and PET-MAD relaxed them, and then, with every mass set to 25 u, melted the middle of the stack at 5000 K, held it at 3200 K for 4.5 ps, cooled it to 1400 K in 9 ps and then to 100 K, and relaxed it. r²SCAN at 500 eV (PAW, Γ point, dipole correction) then relaxed it for up to 12 steps, towards 0.12 eV/Å. Atoms tagged 0 stayed where the potentials put them, and those tagged 2 moved as one body. The undoped stacks' and crystalline oxides' values were calculated beforehand in the DFT code, with the same PAW files. A threshold shift is the vacuum step of a blank, which is the same stack with a layer of HfO₂, less this stack's.", "check_against_measurements": "This method missed its check: for six elements, differences between mean shifts were 0.32 V off, where 0.25 was allowed and predicting no change gives 0.44. That supports a large change's direction, and not its size. The other quantities are unchecked. No measured shift was compared for Sn.", "limits": "There is no silicon channel, gate metal or fixed charge, and the layer was put at the interface by hand. The potentials have no explicit long-range electrostatics. PET-MAD's energies favour large dipoles more than r²SCAN's do, so it probably exaggerates differences between layers. The slab's free faces can set its gap. The melt's height is fixed by an assumed volume for each oxide, which the added thickness mostly repeats.", "note": "This is one small glass. Its step scatters from glass to glass by 0.6 to 1.2 V, depending on the layer, so only the mean of many is a prediction. A state's shares are as the DFT code divides it among the atoms, and another division would give other shares.", "zero_of_the_shifts": "The blank only adds HfO₂ to HfO₂, which should shift nothing, yet its vacuum step lies 0.26 ± 0.05 V from that of the stack with no layer, for an unknown cause. So the zero of these shifts is unsure by about that much, and those from the blank were mostly more negative than the measured ones.", "threshold_shift_of_all_cells_V": {"mean": -0.511, "standard_error": 0.065, "cells": 123, "mean_from_the_stack_with_no_layer": -0.237}, "r2SCAN": {"vacuum_step_hafnia_less_silica_eV": -0.351, "slab_gap_eV": 3.165, "highest_filled_state_shares": {"O": 0.92, "Si": 0.01, "Hf": 0.04, "La": 0.04, "Sn": 0.0}, "lowest_empty_state_shares": {"O": 0.59, "Si": 0.01, "Hf": 0.05, "La": 0.06, "Sn": 0.29}, "threshold_shift_V": -0.383, "largest_force_left_eV_per_angstrom": 1.237, "dopants": {"La": {"effective_coordination_number": 5.23, "oxygen_bond_angstrom": 2.426, "share_of_its_oxygens_on_Si": 0.4, "share_of_its_oxygens_on_Hf": 0.52}, "Sn": {"effective_coordination_number": 4.76, "oxygen_bond_angstrom": 2.012, "share_of_its_oxygens_on_Si": 0.22, "share_of_its_oxygens_on_Hf": 0.67}}, "Si_O_Si_bridges": 44, "oxygens_on_one_Si": 8, "O_O_bonds": 0}, "structure_from_the_learned_potentials": {"cell_angstrom": [10.5, 10.5, 30.0], "elements": "O O Si O O O O O O O Si O O O Si Si O O Si Si O O Si Si O O Si O Si Si O Si Si Si Si Si O Si Si O Si O Si O O O O O Si O O O O O O Si O O O O O O O Si O O Si O O O O O O Hf Hf Hf O O O Hf O O O O O Hf O O O Hf Hf Hf O O O Hf O O O O O Hf O O O O O O O Hf O O O O Hf O Hf O O Hf Hf O O O Hf O O O O O Hf O Hf Hf Hf Hf O Hf O O O Hf O Hf O O O O O La O Sn La La O La O O O O La O Sn O La", "tags": "101000101101001011110110100000111000111111111010111100001000001000010111221122212111221111121222212112122121221211111212211122222221111211122221111111111111111111111", "positions_angstrom": [[8.486, 8.771, 10.357], [10.096, 2.97, 6.358], [1.54, 10.22, 11.681], [10.276, 7.886, 8.481], [8.275, 9.634, 7.837], [0.673, 5.413, 7.599], [8.452, 5.182, 10.611], [6.567, 9.819, 5.692], [1.083, 6.512, 10.07], [3.072, 0.305, 11.96], [7.968, 6.648, 6.706], [7.464, 2.241, 13.222], [10.433, 0.871, 7.902], [6.603, 4.826, 8.699], [5.795, 8.323, 13.3], [10.237, 1.318, 6.347], [3.337, 2.809, 11.358], [9.169, 2.715, 11.194], [7.685, 2.238, 11.602], [1.904, 5.218, 10.605], [8.426, 7.992, 5.851], [8.831, 9.409, 12.837], [6.124, 2.541, 14.152], [3.906, 7.888, 8.257], [3.099, 5.858, 11.466], [9.047, 0.356, 5.723], [1.273, 0.52, 8.733], [5.052, 3.951, 6.877], [8.095, 9.594, 6.225], [8.754, 8.41, 8.789], [6.221, 4.004, 14.766], [4.398, 6.842, 11.14], [3.043, 2.826, 9.779], [2.573, 0.771, 6.193], [4.541, 2.48, 7.328], [5.128, 10.182, 6.358], [0.585, 0.86, 12.372], [0.778, 1.706, 13.77], [7.829, 9.706, 11.616], [6.322, 7.782, 16.628], [6.823, 4.848, 10.299], [4.578, 7.529, 12.576], [3.429, 1.767, 12.61], [2.609, 4.356, 9.443], [10.035, 7.166, 14.609], [2.347, 10.496, 7.629], [10.283, 2.936, 14.022], [4.578, 6.407, 8.108], [9.629, 4.009, 10.381], [0.556, 4.416, 11.126], [5.742, 5.91, 10.88], [6.657, 3.336, 10.931], [7.896, 7.128, 8.276], [5.435, 1.147, 7.04], [3.135, 2.264, 6.532], [9.962, 4.317, 7.32], [7.608, 0.72, 11.061], [4.354, 2.448, 8.934], [2.32, 7.533, 8.018], [6.473, 6.124, 6.349], [8.878, 5.3, 6.596], [1.109, 0.936, 5.512], [4.121, 7.953, 9.924], [0.96, 6.769, 8.493], [9.624, 3.639, 8.767], [4.681, 8.892, 7.243], [5.628, 5.337, 7.5], [1.791, 1.937, 9.335], [3.78, 10.468, 5.434], [1.293, 8.763, 12.265], [0.488, 0.732, 15.062], [1.167, 10.099, 10.052], [5.813, 5.644, 22.556], [7.068, 2.142, 24.137], [8.711, 3.984, 19.064], [5.918, 2.236, 20.46], [8.536, 5.646, 22.742], [5.814, 2.142, 22.555], [5.776, 0.393, 24.512], [3.408, 7.336, 19.031], [5.774, 7.399, 24.511], [2.154, 9.205, 18.843], [1.927, 0.379, 20.784], [1.905, 3.715, 20.16], [0.521, 3.894, 24.504], [9.652, 7.394, 23.03], [4.716, 9.111, 18.925], [1.946, 7.321, 20.544], [5.18, 9.265, 14.5], [3.396, 0.28, 19.359], [8.583, 0.35, 19.08], [7.07, 9.141, 24.137], [7.033, 2.038, 18.344], [3.288, 2.145, 22.751], [5.817, 9.139, 22.554], [9.651, 3.894, 23.029], [0.522, 0.394, 24.504], [10.013, 5.602, 18.959], [8.538, 9.143, 22.743], [4.838, 5.892, 18.722], [1.297, 3.743, 16.914], [4.4, 7.397, 23.042], [10.052, 9.264, 18.908], [8.218, 7.392, 24.56], [2.963, 3.894, 24.564], [4.626, 7.373, 20.862], [5.775, 3.896, 24.512], [2.153, 5.689, 18.586], [8.216, 3.894, 24.556], [1.813, 9.143, 24.137], [7.429, 5.687, 18.81], [0.521, 7.394, 24.504], [7.49, 9.117, 18.886], [7.22, 3.793, 20.424], [5.962, 5.634, 20.395], [4.756, 3.938, 20.949], [0.697, 2.05, 20.394], [0.564, 5.638, 22.548], [7.114, 0.503, 20.514], [1.814, 5.642, 24.136], [7.07, 5.644, 24.137], [9.054, 0.263, 16.992], [4.652, 0.344, 20.944], [9.086, 7.329, 17.165], [9.651, 0.395, 23.031], [3.286, 9.147, 22.751], [2.962, 0.395, 24.566], [3.287, 5.646, 22.75], [0.561, 2.142, 22.549], [8.217, 0.393, 24.559], [4.402, 0.395, 23.042], [9.854, 0.383, 20.848], [8.645, 7.424, 19.161], [0.813, 9.088, 20.481], [6.091, 9.1, 20.44], [4.403, 3.897, 23.04], [9.914, 7.433, 20.841], [2.703, 3.679, 18.194], [9.954, 3.885, 20.87], [0.563, 9.139, 22.549], [8.534, 2.143, 22.743], [1.815, 2.144, 24.136], [2.96, 7.394, 24.564], [0.913, 5.538, 20.401], [6.422, 1.53, 15.453], [4.43, 3.639, 16.983], [2.358, 2.147, 13.756], [6.349, 9.235, 12.044], [6.999, 7.427, 13.879], [8.932, 2.277, 15.711], [4.878, 1.978, 13.288], [4.739, 8.918, 16.432], [8.302, 8.591, 15.417], [6.228, 5.465, 16.686], [1.903, 1.586, 18.535], [10.053, 7.446, 12.434], [9.718, 2.154, 18.928], [4.438, 2.057, 19.015], [3.277, 7.723, 16.923], [4.153, 0.288, 16.995], [0.178, 5.744, 16.549], [8.708, 4.208, 16.966], [5.388, 1.905, 17.156], [7.161, 7.36, 20.661], [0.888, 10.348, 17.082]]}, "structure_after_r2SCAN": {"cell_angstrom": [10.5, 10.5, 30.0], "elements": "O O Si O O O O O O O Si O O O Si Si O O Si Si O O Si Si O O Si O Si Si O Si Si Si Si Si O Si Si O Si O Si O O O O O Si O O O O O O Si O O O O O O O Si O O Si O O O O O O Hf Hf Hf O O O Hf O O O O O Hf O O O Hf Hf Hf O O O Hf O O O O O Hf O O O O O O O Hf O O O O Hf O Hf O O Hf Hf O O O Hf O O O O O Hf O Hf Hf Hf Hf O Hf O O O Hf O Hf O O O O O La O Sn La La O La O O O O La O Sn O La", "tags": "101000101101001011110110100000111000111111111010111100001000001000010111221122212111221111121222212112122121221211111212211122222221111211122221111111111111111111111", "positions_angstrom": [[8.463, 8.729, 10.342], [10.096, 2.97, 6.358], [1.432, 10.123, 11.567], [10.276, 7.886, 8.481], [8.275, 9.634, 7.837], [0.673, 5.413, 7.599], [8.446, 5.16, 10.615], [6.567, 9.819, 5.692], [1.061, 6.484, 10.059], [2.991, 0.13, 11.701], [7.968, 6.648, 6.706], [7.504, 1.972, 13.022], [10.433, 0.871, 7.902], [6.603, 4.826, 8.699], [5.976, 8.193, 13.072], [10.237, 1.318, 6.347], [3.323, 2.741, 11.333], [9.185, 2.668, 11.127], [7.69, 2.162, 11.416], [1.879, 5.201, 10.608], [8.426, 7.992, 5.851], [8.797, 9.618, 12.716], [6.034, 2.156, 13.773], [3.906, 7.888, 8.257], [3.081, 5.837, 11.456], [9.047, 0.356, 5.723], [1.273, 0.52, 8.733], [5.052, 3.951, 6.877], [8.095, 9.594, 6.225], [8.754, 8.41, 8.789], [5.762, 3.691, 14.082], [4.382, 6.795, 11.1], [3.033, 2.82, 9.766], [2.573, 0.771, 6.193], [4.541, 2.48, 7.328], [5.128, 10.182, 6.358], [0.615, 0.86, 12.25], [0.896, 1.494, 13.74], [7.79, 9.77, 11.486], [5.802, 6.562, 15.987], [6.824, 4.827, 10.29], [4.636, 7.47, 12.527], [3.425, 1.522, 12.41], [2.586, 4.344, 9.439], [10.123, 7.137, 14.687], [2.347, 10.496, 7.629], [10.36, 2.675, 14.11], [4.578, 6.407, 8.108], [9.627, 4.0, 10.374], [0.544, 4.392, 11.136], [5.717, 5.862, 10.844], [6.656, 3.3, 10.857], [7.896, 7.128, 8.276], [5.435, 1.147, 7.04], [3.135, 2.264, 6.532], [9.962, 4.317, 7.32], [7.57, 0.702, 10.75], [4.354, 2.448, 8.934], [2.32, 7.533, 8.018], [6.473, 6.124, 6.349], [8.878, 5.3, 6.596], [1.109, 0.936, 5.512], [4.112, 7.94, 9.917], [0.96, 6.769, 8.493], [9.624, 3.639, 8.767], [4.681, 8.892, 7.243], [5.628, 5.337, 7.5], [1.79, 1.916, 9.339], [3.78, 10.468, 5.434], [1.138, 8.703, 12.218], [0.672, 0.295, 14.832], [1.059, 10.023, 9.963], [5.569, 4.452, 21.976], [6.824, 0.95, 23.557], [8.492, 2.814, 18.608], [5.668, 0.989, 19.881], [8.292, 4.454, 22.163], [5.57, 0.95, 21.975], [5.532, -0.799, 23.932], [3.124, 6.199, 18.468], [5.53, 6.206, 23.932], [1.883, 8.067, 18.313], [1.667, -0.786, 20.257], [1.66, 2.574, 19.68], [0.277, 2.702, 23.924], [9.408, 6.202, 22.45], [4.472, 7.995, 18.247], [1.718, 6.182, 19.993], [5.525, 8.808, 14.494], [3.063, -0.82, 18.814], [8.368, -0.871, 18.505], [6.826, 7.948, 23.557], [6.671, 0.605, 17.795], [3.044, 0.953, 22.172], [5.573, 7.947, 21.974], [9.407, 2.702, 22.449], [0.278, -0.799, 23.925], [9.79, 4.458, 18.412], [8.294, 7.951, 22.164], [4.586, 4.776, 18.183], [1.03, 2.632, 16.56], [4.156, 6.205, 22.462], [9.759, 7.91, 18.298], [7.974, 6.2, 23.98], [2.719, 2.702, 23.984], [4.373, 6.245, 20.262], [5.531, 2.704, 23.932], [1.945, 4.556, 18.064], [7.972, 2.702, 23.976], [1.569, 7.951, 23.557], [7.181, 4.454, 18.447], [0.277, 6.202, 23.925], [7.224, 7.905, 18.177], [6.984, 2.489, 19.865], [5.676, 4.446, 19.861], [4.524, 2.762, 20.36], [0.447, 0.878, 19.804], [0.32, 4.446, 21.968], [6.91, -0.764, 19.975], [1.57, 4.45, 23.556], [6.826, 4.452, 23.557], [8.964, -0.925, 16.429], [4.4, -0.862, 20.332], [8.476, 5.786, 16.612], [9.407, -0.797, 22.451], [3.042, 7.954, 22.172], [2.718, -0.797, 23.987], [3.043, 4.454, 22.17], [0.317, 0.95, 21.97], [7.973, -0.799, 23.979], [4.158, -0.797, 22.463], [9.628, -0.854, 20.223], [8.391, 6.178, 18.662], [0.533, 7.919, 19.893], [5.844, 7.94, 19.835], [4.159, 2.704, 22.46], [9.693, 6.213, 20.307], [2.494, 2.518, 17.752], [9.722, 2.727, 20.311], [0.319, 7.947, 21.97], [8.29, 0.951, 22.163], [1.571, 0.952, 23.556], [2.716, 6.202, 23.985], [0.694, 4.398, 19.863], [6.31, 1.217, 15.091], [4.158, 2.547, 16.47], [2.483, 1.918, 13.658], [6.309, 9.289, 11.913], [7.296, 7.288, 13.258], [8.813, 1.106, 15.3], [4.962, 1.385, 12.854], [4.43, 7.92, 16.022], [7.923, 7.672, 15.544], [6.05, 4.358, 16.269], [1.623, 0.498, 18.063], [9.79, 7.485, 12.448], [9.388, 0.977, 18.395], [4.126, 0.963, 18.488], [2.845, 6.821, 16.294], [3.751, -0.729, 16.436], [-0.126, 4.428, 15.978], [8.399, 2.977, 16.532], [5.065, 0.79, 16.62], [6.926, 6.247, 20.115], [0.831, 8.767, 16.139]]}, "run_times": ["melt and quench of 2 cells with the learned potential PET-MAD, 64 runs (165 atoms): 2,073 to 5,273 s each on 4 vCPUs (AMD EPYC, Intel Xeon).", "r²SCAN relaxation, 128 runs (165 atoms): 131 to 2,076 s each on 16 vCPUs (AMD EPYC, Intel Xeon).", "HSE06 single point, 4 runs (165 atoms): 405 to 463 s each on 16 vCPUs (AMD EPYC)."]}